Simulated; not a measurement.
{"property": "capture of carriers at a defect's level", "host": "diamond", "formula": "C", "space_group": "Fd-3m", "defect": "Hg on a site of C", "symbol": "Hg_C", "level": "(+1/0)", "series": ["Capture at the levels of Hg_C in diamond", "Capture at the (+1/0) level of Hg_C in diamond, alone and with a neighbouring defect", "Capture at the (+1/0) level of defects on a site of C in diamond", "Capture at the (+1/0) level of Hg on a group-IV site, in several hosts"], "method": "Every value is calculated by DFT, and not measured, in our plane-wave PAW DFT code. Each is under its method's name: the screened hybrid HSE06; DD-r²SCAN, which is r²SCAN with a share of 1/ε∞ = 0.173 of unscreened exact exchange; the middle-range hybrid HISS; or plain r²SCAN, whose gap is too narrow. The cell has 216 sites, on r²SCAN's lattice, with a shifted 2×2×2 k-mesh and smooth cutoffs centred on 390 eV (HSE06, DD-r²SCAN, HISS and r²SCAN). Each charge's start came from a search of many sites, shapes and spins in r²SCAN and HSE06. HSE06 relaxed those starts. To find two states that a downhill path joins, one charge's structure is then given the other charge and relaxed. Each method relaxed both states at those spins, and followed each along the line through the minima, with closed shells kept unpolarised. Lower electronic states were searched for at both minima's structures, and not at the other points. The points take a looser SCF tolerance than the default, which moved a test's energy by under 0.2 meV. Where the carrier leaves its orbital on the defect, the difference of the two curves is extended as a straight line. Levels have Kumagai and Oba's correction (Phys. Rev. B 89, 195205), and count from that method's own band edges. Cross-sections follow Alkauskas, Yan and Van de Walle (Phys. Rev. B 90, 075202), on each method's anharmonic curves. All take HSE06's electron–phonon coupling with the bands within 26 meV of the edge, uncorrected for the cell's charge, and a point charge's Sommerfeld factor at HSE06's harmonic mean mass. That analysis is by our own code. There is no spin–orbit coupling, dispersion term, vibrational entropy or narrowing of the gap by vibrations.", "lab_check": {"result": "This kind missed most of the marks that were set before it was compared with measurements. Only its levels passed. The figures are HSE06's, mostly for Si, Ge and GaN, and no gate oxide or silicon nitride was checked.", "levels": "Passed in HSE06 and DD-r²SCAN, and missed in the other two. 55 of 57 were found, and missed by 0.13 eV on average (10% of the gap), and by up to 0.67. DD-r²SCAN's missed by 0.13, HISS's by 0.18 and r²SCAN's by 0.28. Differences within a host missed by 0.14 eV, which is 90% of their mean size, though those over 0.2 eV had the right sign in 93% of pairs. The only three in oxides (Ga₂O₃ and ZnO) were all about 0.4 eV too shallow (34 to 71% of their depth). HSE06's gaps of GaN and AlN are 8% too narrow, and the other hybrids' 5 to 16% too wide. Oxides' gaps may be further off.", "relaxation_energies": "Missed. 20 were too large by 0.17 eV on average (53% of the measured mean), as an offset and not a factor, and the other hybrids' were larger still. In GaN about 0.07 eV of that comes from how the measured ones are defined. Changes within a host were good to 28%, and those over 0.1 eV had the right sign in 96% of pairs. Ten phonon energies were 37% too low, largely as they leave out the ions beyond the cell.", "light": "Missed. All 16 energies were too low, by 0.45 eV on average (17%; DD-r²SCAN's missed by 12% and HISS's by 11%) and by up to 1.3 in ZnO, though changes over 0.2 eV within a host all had the right sign. Ten widths in GaN were within 11% on average, but their order was unreliable.", "cross_sections": "Missed badly. 30 of 44 got a value. The 16 that release under three times their relaxation energy were off by a median factor of 10, and by up to 10⁵. The other 14 were off by a median factor of about 6,000, and by up to 10¹⁰ or more, nearly all too low, as were all 7 at attractive centres.", "barriers": "Missed. The cross-sections' own had a value for only 11, which missed by 0.02 eV on average, or as much as their size. Of the 16 classical barriers on the curves, 8 were under 0.1 eV, and the rest were 0.12 to 2.3 eV. So a high barrier or a small cross-section here doesn't show that the real capture is slow."}, "known_error": "A random sample, of 69 levels of 25 defects, was repeated in HSE06 in a cell about twice as large, at one k-point. In gaps over 2 eV the levels moved by 0.3% of the gap on average, the relaxation energies by 1.5% of their mean and the barriers by 5% of theirs. In narrower gaps those were 1.3%, 7% and 27%, the last mostly in a few cases. Cross-sections typically moved under twofold, but at worst by over 10⁵ (in Ge). By the later, fuller set of those repeats, about one in nine distances between the minima, and one in seven Huang–Rhys factors, moved by 10% or more. Searching 26 crossings in all coordinates changed their barriers by about 20% of their mean, and lowered 5 by over 0.1 eV. In a small cell, VASP's HSE06 repeated 172 sums of the two relaxation energies to 0.3% of their mean in the wider gaps, and to 0.5% in the narrower. In one more it ended in another electronic state, and was 55% higher. A barrier that rests on an extended curve is rough. Searching 47 defects again, with three times the random moves, found a state that was over 0.1 eV lower at 5 of their 154 stable charges (3%), all in oxides.", "definitions": "Q is the mass-weighted distance along the straight line from the higher charge's minimum (x = 0) to the lower's (x = 1). A charge's relaxation energy is its energy at the other's structure above its own minimum. Its phonon energy is from the cell's curvature along Q about that minimum, and its Huang–Rhys factor counts the phonons in its relaxation. A barrier on the curves is the least classical energy at which the two states meet, with the carrier at its band's edge. Tunnelling or a crossing off the line can make a real activation energy far lower, and a repulsive centre's field adds to it. Marcus's is (released − λ)²/4λ, for the mean relaxation energy λ, where the two are within twofold. A capture is inverted if it releases more than the final charge's relaxation energy. Light's energies are vertical ones, between the level and that band's edge. They're given where they lie in the gap and both charges keep the carrier on the defect, and don't show that it glows. A width is at half height, for a Gaussian. It takes one vibration along the line for all those in the cell, and so is narrower than they would give wherever soft and stiff ones both take part. A cross-section is for direct capture by many phonons alone, into one final structure, and is the coefficient over √(3kT/m), with the density-of-states mass. It leaves out capture through excited or hydrogen-like states, other vibrations, Auger capture and light, so a real one can be far larger. The carrier is taken to be in its band, though many oxides trap holes by themselves. A host's atom between the sites, with an empty site beside it, has sometimes just swung aside by about 1 Å, with its bonds whole. A small v is a vacancy.", "notes_with_values_in_HSE06_unless_they_name_another_method": ["Some of these results are doubtful; see the notes after them."], "band_gap_eV": {"HSE06": 5.29, "DD-r²SCAN": 5.59, "HISS": 6.02, "r²SCAN": 4.36}, "level_above_valence_band_eV": {"HSE06": 1.7, "DD-r²SCAN": 1.91, "HISS": 2.04, "r²SCAN": 1.32}, "distance_between_the_minima_u½Å": {"HSE06": 0.9, "DD-r²SCAN": 0.91, "HISS": 0.94, "r²SCAN": 1.02}, "longest_move_of_an_atom_Å": {"HSE06": 0.05, "DD-r²SCAN": 0.05, "HISS": 0.06, "r²SCAN": 0.06}, "states": [{"charge": 1, "net_spin_μB": 3, "structure_in_HSE06": "One Hg lies on a 4-fold site of C, with 4 C at 1.94 Å.", "relaxation_energy_eV": {"HSE06": 0.14, "DD-r²SCAN": 0.15, "HISS": 0.16, "r²SCAN": 0.17}, "phonon_energy_meV": {"HSE06": 38, "DD-r²SCAN": 39, "HISS": 38, "r²SCAN": 36}, "Huang_Rhys_factor": {"HSE06": 3.8, "DD-r²SCAN": 3.8, "HISS": 4.1, "r²SCAN": 4.5}}, {"charge": 0, "net_spin_μB": 2, "structure_in_HSE06": "One Hg lies on a 4-fold site of C, with 4 C at 1.90 to 1.94 Å.", "relaxation_energy_eV": {"HSE06": 0.14, "DD-r²SCAN": 0.15, "HISS": 0.16, "r²SCAN": 0.12}, "phonon_energy_meV": {"HSE06": 39, "DD-r²SCAN": 39, "HISS": 39, "r²SCAN": 34}, "Huang_Rhys_factor": {"HSE06": 3.7, "DD-r²SCAN": 3.8, "HISS": 4.0, "r²SCAN": 3.6}}], "electron_capture": {"reaction": "Hg_C(+1) + e⁻ → Hg_C(0)", "centre": "attractive", "energy_released_eV": {"HSE06": 3.59, "DD-r²SCAN": 3.67, "HISS": 3.98, "r²SCAN": 3.04}, "barrier_rests_on_an_extended_curve_in": "HSE06, DD-r²SCAN and HISS", "barrier_on_the_curves_eV": {"HSE06": "over 2.5", "DD-r²SCAN": "over 2.5", "HISS": "over 2.5", "r²SCAN": "not found, as the level stops moving"}, "Marcus's_barrier_eV": {"HSE06": "over 2.5", "DD-r²SCAN": "over 2.5", "HISS": "over 2.5", "r²SCAN": "over 2.5"}, "emitted_light_eV": {"HSE06": 3.45, "DD-r²SCAN": 3.53, "HISS": 3.82, "r²SCAN": 2.92}, "its_width_at_0_K_eV": {"HSE06": 0.17, "DD-r²SCAN": 0.18, "HISS": 0.18}, "absorbed_light_that_frees_the_carrier_eV": {"HSE06": 3.73, "DD-r²SCAN": 3.82, "HISS": 4.14, "r²SCAN": 3.2}, "doubts_on_the_cross_section": "In HSE06 the capture releases over three times its relaxation energy, where one vibration gives far too little, and other routes usually take over. An attractive centre often captures much faster through its hydrogen-like states.", "direct_multiphonon_cross_section_at_300_K_cm²": {"HSE06": "under 1e-24", "DD-r²SCAN": "under 1e-24", "HISS": "under 1e-24"}, "in_HSE06": {"coupling_eV_per_u½Å": 0.018, "coupling_taken_at": "Hg_C(0)", "Sommerfeld_factor_at_300_K": 17.0}}, "hole_capture": {"reaction": "Hg_C(0) + h⁺ → Hg_C(+1)", "centre": "neutral", "energy_released_eV": {"HSE06": 1.7, "DD-r²SCAN": 1.91, "HISS": 2.04, "r²SCAN": 1.32}, "barrier_on_the_curves_eV": {"HSE06": "over 2.5", "DD-r²SCAN": "over 2.5", "HISS": "over 2.5"}, "Marcus's_barrier_eV": {"HSE06": "over 2.5", "DD-r²SCAN": "over 2.5", "HISS": "over 2.5", "r²SCAN": 2.42}, "emitted_light_eV": {"HSE06": 1.56, "DD-r²SCAN": 1.76, "HISS": 1.88, "r²SCAN": 1.15}, "its_width_at_0_K_eV": {"HSE06": 0.18, "DD-r²SCAN": 0.18, "HISS": 0.18, "r²SCAN": 0.19}, "absorbed_light_that_frees_the_carrier_eV": {"HSE06": 1.85, "DD-r²SCAN": 2.06, "HISS": 2.19, "r²SCAN": 1.44}, "doubts_on_the_cross_section": "In HSE06 the capture releases over three times its relaxation energy, where one vibration gives far too little, and other routes usually take over. The coupling is that of one of several orbitals of nearly the same energy, so the carrier's own may differ.", "direct_multiphonon_cross_section_at_300_K_cm²": {"HSE06": "under 1e-24", "DD-r²SCAN": "under 1e-24", "HISS": "under 1e-24", "r²SCAN": "under 1e-24"}, "in_HSE06": {"coupling_eV_per_u½Å": 0.0068, "coupling_taken_at": "Hg_C(+1)", "Sommerfeld_factor_at_300_K": 1.0}}, "agreement_between_methods": {"the_level_lies": {"in the gap's lower half": "HSE06, DD-r²SCAN, HISS and r²SCAN"}, "the_lower_barrier_on_the_curves_is": {"neither, within 0.05 eV or both too high": "HSE06, DD-r²SCAN and HISS"}, "the_electron's_capture_is": {"inverted": "HSE06, DD-r²SCAN, HISS and r²SCAN"}, "the_hole's_capture_is": {"inverted": "HSE06, DD-r²SCAN, HISS and r²SCAN"}, "range_of_λ_among_the_hybrids_as_percent_of_its_mean": 9}, "atoms_in_HSE06": {"orbital_that_takes_the_carrier": "By Löwdin's projections at x = 0.5 and one k-point, which can make like atoms differ, it has 44% on C3 (mostly p), 12% on Hg1 (mostly d) and 6% on C4 (mostly p), and 3% on the half of the atoms that is furthest from the defect.", "bonds_and_near_distances_that_change_most_Å_from_+1_to_0": ["C3–Hg1 1.935 → 1.898", "C10–C7 1.526 → 1.505", "C9–C11 1.526 → 1.505", "C8–C12 1.526 → 1.505", "C4–C6 1.494 → 1.475", "C1–C5 1.494 → 1.475"], "columns": "atom | place at x = 0, in Å from the defect's middle | move to x = 1, in Å | moments at x = 0 and 1, in μB", "nearest_atoms": ["Hg1 | 0.00 0.00 0.00 | 0.03 -0.03 -0.03 | 0.54 0.39", "C1 | 1.12 1.12 1.12 | -0.04 0.01 0.01 | 0.30 0.27", "C2 | -1.12 -1.12 1.12 | 0.00 0.04 0.00 | 0.30 0.27", "C3 | 1.12 -1.12 -1.12 | 0.01 -0.01 -0.01 | 0.30 0.01", "C4 | -1.12 1.12 -1.12 | -0.01 0.01 0.04 | 0.30 0.27", "C5 | 0.02 1.83 1.83 | -0.01 0.01 0.01 | 0.03 0.02", "C6 | -1.83 1.83 -0.02 | -0.01 0.01 0.01 | 0.03 0.02", "C7 | 1.83 -1.83 -0.02 | 0.01 -0.01 -0.02 | 0.03 0.01", "C8 | 1.83 -0.02 -1.83 | 0.01 -0.02 -0.01 | 0.03 0.01", "C9 | 0.02 -1.83 -1.83 | 0.02 -0.01 -0.01 | 0.03 0.01", "C10 | 2.71 -2.71 -0.90 | 0.01 -0.01 0.01 | 0.03 0.00", "C11 | 0.90 -2.71 -2.72 | -0.01 -0.01 -0.01 | 0.03 0.00", "C12 | 2.71 -0.90 -2.72 | 0.01 0.01 -0.01 | 0.03 0.00"]}, "curves_in_HSE06": {"columns": "x | Q in u½Å | the cell's energy in eV above its own minimum, of Hg_C(+1) | of Hg_C(0). Brackets mark a point that the curve leaves out, as one charge's electrons are changing their state there or before it, and a dash one that wasn't obtained.", "points": ["-4.32 | -3.90 | 2.601 | –", "-3.16 | -2.86 | 1.399 | –", "-2.06 | -1.87 | 0.598 | –", "-0.99 | -0.89 | 0.138 | (0.246)", "0.00 | 0.00 | 0.000 | 0.143", "0.25 | 0.23 | 0.009 | 0.081", "0.50 | 0.45 | 0.036 | 0.036", "0.75 | 0.68 | 0.081 | 0.009", "1.00 | 0.90 | 0.144 | 0.000", "1.98 | 1.79 | 0.572 | 0.145", "2.99 | 2.70 | 1.319 | 0.609", "3.99 | 3.60 | 2.382 | 1.409", "5.02 | 4.54 | 3.829 | 2.609"]}, "host_crystal": {"primitive_cell_Å": ["0.0000 1.7799 -1.7799", "-1.7799 -1.7799 0.0000", "0.0000 1.7799 1.7799"], "supercell_matrix": [[-3, 0, 3], [-3, 0, -3], [-3, -6, -3]], "nearest_image_Å": 10.7, "means_over_directions_in_r²SCAN": {"optical_permittivity": 5.78, "static_permittivity": 5.78}, "masses_of_one_band_and_valley_in_HSE06": {"electron": {"density_of_states": 0.48, "harmonic_mean": 0.37}, "hole": {"density_of_states": 0.61, "harmonic_mean": 0.33}}}, "notes_on_the_results": {"notes_with_values_in_HSE06_unless_they_name_another_method": ["In the search for starts Hg_C(0) had another spin within 0.1 eV, so its spin is undecided.", "In r²SCAN the level stops moving along the line before it reaches the conduction band. An excited state, which an extended curve may follow, or other motions could still take it there, so this doesn't show that electrons are captured slowly.", "In r²SCAN the carrier changes its orbital on the defect between the minima. The curves keep to one orbital, so barriers beyond that change are less sure."]}, "run_times": ["HSE06 relaxation and search for lower electronic states in our DFT code, 3 runs (216 atoms): 21 to 48 s each on one H200.", "HSE06 in our DFT code: both charges' relaxations, the points of both curves, and the searches for lower electronic states (216 atoms): 241 s on one H200.", "HSE06 relaxation of the perfect supercell, and band edges in the primitive cell, in our DFT code (216 atoms): 9 s on one H200.", "HSE06 electron–phonon couplings with the band edges in our DFT code (216 atoms): 146 s on one H200.", "DD-r²SCAN in our DFT code: both charges' relaxations, the points of both curves, and the searches for lower electronic states (216 atoms): 225 s on one H200.", "DD-r²SCAN relaxation of the perfect supercell, and band edges in the primitive cell, in our DFT code (216 atoms): 15 s on one H200.", "HISS in our DFT code: both charges' relaxations, the points of both curves, and the searches for lower electronic states (216 atoms): 239 s on one H200.", "HISS relaxation of the perfect supercell, and band edges in the primitive cell, in our DFT code (216 atoms): 27 s on one H200.", "r²SCAN in our DFT code: both charges' relaxations, the points of both curves, and the searches for lower electronic states (216 atoms): 1,260 s on 32 vCPUs (AMD EPYC).", "r²SCAN relaxation of the perfect supercell, and band edges in the primitive cell, in our DFT code (216 atoms): 27 s on 32 vCPUs (Intel Xeon)."]}